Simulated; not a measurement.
{"formula": "Y3SbSe2", "space_group": "P-3m1", "property": "orbital make-up of the electronic states", "method": {"name": "r²SCAN+rVV10, with Löwdin's projections of the states", "program": "our DFT code", "known_error": "In our tests on 61 crystals, our DFT code and VASP agreed within 0.05 eV on a centre and 1 point on a share nine times in ten, but another choice of orbitals often changes a share by 10 to 60% of itself, and typically moves a centre by 0.1 eV, or by 0.3 for an early metal's d and 0.7 for a metal's p."}, "notes": ["Our DFT code projects the states on free atoms' orbitals, made orthogonal by Löwdin's method, and our own script averages over energy, so counts and shares are approximate.", "A shell's centre is the mean energy of the middle 80% of its filled states, over all its element's atoms, and its marks are the means around their 10% and 90% points. Its count includes its share of the bonds, so a formally empty shell has one too.", "Energies are from the Fermi level, and states are counted down to −17 eV. A shell may have gaps between its marks, so its centre is a mean and needn't be a level. Weight in a distant band can pull a mark far out, and the centre too.", "Densities of states are of both spins, and are converged to about 5%, except beside narrow peaks and in dips. Those at the Fermi level are averaged over about 0.1 eV, so beside a steep edge they take in its tail.", "The rest of the states lies in shells that aren't named, such as most elements' outer s, or in no orbital, as between the atoms. Most metals' empty p shells aren't projected on, so their neighbours' counts and shares take in part of that weight.", "The d shell of Y is wide enough to take in part of the neighbours' states, so its weight in the filled states and at the Fermi level can be too high.", "These states are calculated without spin–orbit coupling, which would split Sb 5p and Se 4p."], "values": {"filled_shells": {"Y 4d": {"electrons_per_atom": 2.1, "centre_eV": null, "lower_mark_eV": null, "upper_mark_eV": -0.4}, "Sb 5s": {"electrons_per_atom": 1.5, "centre_eV": -9.93, "lower_mark_eV": -10.4, "upper_mark_eV": -9.0}, "Sb 5p": {"electrons_per_atom": 3.9, "centre_eV": -2.98, "lower_mark_eV": -4.4, "upper_mark_eV": -1.8}, "Se 4p": {"electrons_per_atom": 4.6, "centre_eV": -5.22, "lower_mark_eV": -6.2, "upper_mark_eV": -4.2}}, "states_at_the_fermi_level_per_eV_per_atom": 0.39, "mean_states_per_eV_per_atom_in_ranges_from_the_fermi_level": {"−1.5 to 0 eV": 0.23, "−0.3 to 0 eV": 0.34, "0 to 0.3 eV": 0.47, "0 to 1.5 eV": 0.64}, "shares_at_the_fermi_level_percent": {"Y 4d": 83, "Se 4p": 6, "Sb 5p": 4, "the rest": 7}, "states_at_the_fermi_level_per_eV_per_atom_of_its_element": {"Y 4d": 0.64, "Sb 5s": 0.005, "Sb 5p": 0.088, "Se 4p": 0.064}}, "structure": {"cell": {"a": 4.176, "c": 10.143}, "sites": [["Y", "1a", 0, 0, 0], ["Y", "2d", "1/3", "2/3", 0.3203], ["Sb", "1b", 0, 0, 0.5], ["Se", "2d", "1/3", "2/3", 0.8411]], "relaxed_in": "r²SCAN+rVV10", "starting_structure": "a calculated one from the Open Quantum Materials Database"}, "ground_state": {"method": "r²SCAN+rVV10", "program": "our DFT code", "energy_above_hull_meV_per_atom": 11, "magnetic_order": "none"}, "notes_on_the_results": {"notes": ["Part of Y 4d lies far down, among the s bands, which pull its lower mark down to −9.8 eV, and can pull its centre too, which comes out at −3.61 eV, so neither is given as a value.", "Within 1.5 eV of the Fermi level the density of states, per eV and atom and averaged over about 0.1 eV, is highest (0.95) at the upper end of that range. Within 1.5 eV of the Fermi level it is lowest (0.12) at −1.25 eV."]}, "run_times": {"this_property": ["Our DFT code, r²SCAN+rVV10 single point with density of states (6 atoms, 400 k-points, 2,268-point k-mesh for the density of states): 13 s on 16 vCPUs (AMD EPYC)."]}}